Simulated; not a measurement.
{"formula": "RbCdVBr6", "space_group": "C2", "property": "electric field gradients and quadrupole couplings", "method": {"name": "r²SCAN+U+rVV10 (U = 1 eV on V)", "program": "dft", "known_error": "In our tests on 74 crystals, none a known magnet or with a U, 83 quadrupole couplings lay typically 10% from the measured ones, but small ones can be far off, and in four salts with nearly degenerate d orbitals Fe's Mössbauer splittings were mostly 1.6 to 3 times too large."}, "notes": ["The gradients are for atoms at rest. Vzz is the tensor's principal value of largest size. A coupling is the size of eQVzz/h, for the isotope's tabulated quadrupole moment Q (Stone, IAEA, INDC(NDS)-0833, 2021). A site's number counts its element's sites in the structure's order.", "The gradients are those of the magnetic state, whose order, uneven filling of the orbitals or slight distortion can give a site a gradient or an asymmetry that the structure's symmetry forbids. Where it makes a site's atoms differ, the largest is given. An NQR line leaves out the hyperfine field of that order, which would split it.", "The remaining notes are on the crystal's structure and ground state.", "The crystal's structure is within 0.1 Å of space group P312.", "In our tests on five chlorides and bromides, the gap in r²SCAN with a U was up to 1.5 eV too narrow.", "r²SCAN+U+rVV10 can choose the wrong magnetic order, or give one to a crystal that really has none.", "With a U, an order of the d orbitals can distort a crystal far more than it really does."], "caution": "Some of these results are doubtful; see the notes after them.", "values": {"sites": {"Rb": {"Vzz_1e21_V_per_m2": -2.2, "asymmetry": 0.07, "isotope": "87Rb", "quadrupole_coupling_size_MHz": 7.11, "highest_NQR_line_MHz": 3.56}, "Cd": {"Vzz_1e21_V_per_m2": 1.41, "asymmetry": 0.77}, "V": {"Vzz_1e21_V_per_m2": 6.66, "asymmetry": 0.7, "isotope": "51V", "quadrupole_coupling_size_MHz": 8.38, "highest_NQR_line_MHz": 1.7}, "Br1": {"Vzz_1e21_V_per_m2": -19.1, "asymmetry": 0.8, "Vzz_axis": "at 89° to its shortest bond (to V)", "isotope": "79Br", "quadrupole_coupling_size_MHz": 143, "highest_NQR_line_MHz": 78.6}, "Br2": {"Vzz_1e21_V_per_m2": -16.4, "asymmetry": 0.95, "Vzz_axis": "at 89° to its shortest bond (to V)", "isotope": "79Br", "quadrupole_coupling_size_MHz": 123, "highest_NQR_line_MHz": 69.8}, "Br3": {"Vzz_1e21_V_per_m2": -18.4, "asymmetry": 0.76, "Vzz_axis": "at 89° to its shortest bond (to V)", "isotope": "79Br", "quadrupole_coupling_size_MHz": 138, "highest_NQR_line_MHz": 75.2}}}, "structure": {"cell": {"a": 6.904, "b": 11.981, "c": 7.375, "beta": 90.44}, "sites": [["Rb", "2a", 0, 0, 0], ["Cd", "2b", 0, 0.3331, 0.5], ["V", "2b", 0, 0.6675, 0.5], ["Br", "4c", 0.1232, 0.5106, 0.7084], ["Br", "4c", 0.1677, 0.8081, 0.706], ["Br", "4c", 0.1999, 0.178, 0.7031]], "relaxed_in": "r²SCAN+U+rVV10 (U = 1 eV on V)", "starting_structure": "a calculated one from the Alexandria database"}, "ground_state": {"method": "r²SCAN+U+rVV10", "program": "dft", "energy_above_hull_meV_per_atom": 48, "magnetic_order": "antiferromagnetic"}, "notes_on_the_results": {"notes": ["By Löwdin's projections, Br1's p orbital along the axis of Vzz holds 1.95 electrons, and the two across it 1.80 each on average; Br2's p orbital along the axis of Vzz holds 1.93 electrons, and the two across it 1.80 each on average; Br3's p orbital along the axis of Vzz holds 1.95 electrons, and the two across it 1.80 each on average. These counts move charge from anions to cations, so they compare only between sites with like neighbours, and to about 0.03 electron. In our tests an imbalance of under 0.2 electron followed the gradient poorly.", "Where the asymmetry is near 1, Vzz's sign and axis say little.", "The remaining notes are on the crystal's structure and ground state.", "The crystal's relaxation began in space group P312 with 9 atoms in the primitive cell, and didn't keep that symmetry.", "The electrons with a U may settle in several states, and this is the lowest that a search found in this cell."]}, "run_times": {"this_property": ["r²SCAN+U+rVV10 single point with electric field gradients (18 atoms, 72 k-points, spin-polarised): 2.2 min on 16 vCPUs (Intel Xeon).", "r²SCAN+U+rVV10 single point (18 atoms, 72 k-points, spin-polarised): 4.1 min on 16 vCPUs (Intel Xeon).", "Together these used 1.7 vCPU-hours."]}}